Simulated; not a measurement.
{"formula": "BaGe2P2", "space_group": "P4_2mc", "property": "point defect", "of": {"defect": "C on P's site"}, "method": {"name": "r²SCAN supercell at one k-point, searched from several starting structures in PBEsol, corrected for its size, and set against HSE06's band edges", "program": "VASP 6.6.1, with our DFT code for the band edges and the permittivity, and pydefect 0.10.1 for the correction", "known_error": "Twenty-four acceptors' levels were 0.26 eV from measured ones on average, and mostly too deep; formation energies were 0.5 eV off for Schottky and Frenkel pairs, nearly all in halides, and a like calculation of neutral oxygen vacancies was 0.8 eV off."}, "notes": ["Charges from +1 to −3 were calculated, in a supercell of 60 atoms whose images lie 10.8 Å apart. There, at one mean-value k-point, away from Γ, VASP relaxed 13 defect structures with PBEsol, and then, with r²SCAN, the best at each charge that the defect held. A relaxation stops, often at its first step in the second functional, once it is predicted to gain under 4 meV more in the first or 8 meV in the second, and that gain is counted. One that runs out of steps may have up to 50 meV left. The size correction (after Kumagai and Oba) uses a static permittivity of 16.9 to 19.1 by axis.", "Only the nearest neighbours are listed, so longer bonds may be left out."], "caution": "Some of these results are doubtful; see the notes after them.", "values": {"host_band_gap_eV": 1.25, "stable_charges": [0, -1], "transition_levels": [{"charges": "0/-1", "above_valence_band_eV": 0.34, "below_conduction_band_eV": 0.91}], "formation_energy_with_fermi_level_at_valence_band_top_eV": {"0": 2.99, "-1": 3.33}, "formation_energy_with_fermi_level_in_mid_gap_eV": 2.71, "growth_for_these_energies": {"favours_the_defect": "most", "chemical_potentials_from_elements_at_0_K_eV": {"C": 0.0, "P": -0.51}, "in_equilibrium_with": ["elemental C", "elemental Ge", "solid Ba₂GeP₂ from the Materials Project"]}, "unpaired_electrons": {"0": 1, "-1": 0}, "capture_of_a_carrier": {"charge_before": 0, "captures": "electron", "zero_phonon_line_eV": 0.91, "relaxation_energy_eV": 0.4, "mean_phonon_energy_meV": 20, "huang_rhys_factor": 19.4, "classical_barrier_to_nonradiative_capture_eV": 0.16, "emission_peak_if_radiative_eV": 0.51, "emission_width_at_300_K_eV": 0.35}}, "structure": {"cell": {"a": 7.66, "c": 8.54}, "sites": [["Ba", "2a", 0, 0, 0], ["Ba", "2c", 0, 0.5, 0.0287], ["Ge", "4e", 0.1666, 0.5, 0.6174], ["Ge", "4e", 0.3321, 0.5, 0.369], ["P", "8f", 0.2349, 0.2503, 0.7588]], "relaxed_in": "r²SCAN", "starting_structure": "a measured one from the Crystallography Open Database"}, "ground_state": {"method": "r²SCAN", "program": "our DFT code", "energy_above_hull_meV_per_atom": 0, "magnetic_order": "none"}, "notes_on_the_results": {"notes": ["Aligned by the mean electrostatic potential, HSE06's valence-band top lies 0.25 eV below r²SCAN's, and its conduction-band bottom 0.20 eV above r²SCAN's, whose gap is 0.80 eV with the supercell's settings. Unless it is said below, a deep level stays put while those edges move, so its depth changes by that edge's shift.", "At a charge of −1, it has 2 Ge at 1.95 Å, where P had 2 Ge at 2.32 Å. At a charge of 0, with one unpaired electron and 60% of the atoms' spin on one C, it has 2 Ge at 1.97 Å, where P had 2 Ge at 2.32 Å, and lies 0.5 Å off the site.", "At a charge of 0 the defect can capture an electron from the conduction-band bottom, which frees 0.91 eV. The atoms then move, by 5.6 amu^½ Å in mass-weighted distance, and give 0.40 eV to phonons, so the emission peaks at 0.51 eV. Of that relaxation, 0.06 eV is the correction for the cell's size, mostly for the ions' polarisation beyond it. The motion and its forces are only those within the cell. By the forces that set off that motion, the phonons' mean energy is 20 meV, and so the Huang–Rhys factor is 19. That makes the band 0.21 eV wide at half its height in the cold, and 0.35 eV at 300 K. The two states' parabolas cross 0.16 eV up, which is the classical barrier to capture without light. Any error in HSE06's gap passes into these energies. Stiff modes rule the phonons' mean energy, so the Huang–Rhys factor is a lower bound. In our tests in GaN, this method's emission peaks were 0.15 to 0.9 eV too low.", "These numbers aren't settled, and are only for information. With the Fermi level at the valence-band top, the formation energy came out at 3.77 eV at a charge of +1.", "The remaining notes are on the crystal's structure and ground state.", "At its size, the gap in r²SCAN is typically 20 to 40% too narrow, by our tests, and can be under half the real one."]}, "run_times": {"this_property": ["Our DFT code, r²SCAN single point (20 atoms, 3×3×3 k-mesh): 14 s on 4 vCPUs (AMD EPYC).", "Our DFT code, HSE06 single point with band energies (20 atoms, 32 k-points, bands at 2 k-points): 2.1 min on 32 vCPUs (AMD EPYC).", "Our DFT code, r²SCAN single point with band energies (20 atoms, 54 k-points, bands at 4 k-points): 35 s on 4 vCPUs (AMD EPYC).", "Our DFT code, r²SCAN DFPT Γ-point phonons, permittivity and Born charges with their ground state (20 atoms, 48 k-points, 192-point k-mesh for the density and further k-points of its own for the field's response): 12 min on 4 vCPUs (Intel Xeon 6975P-C).", "pydefect, finite-size charge corrections, 17 runs: 2 to 4 s each on 4 vCPUs (Intel Xeon), summing to 47 s.", "Its runs, timed or not, include those on the perfect crystal, and any on an element, but not those behind its hull of competing phases."]}}